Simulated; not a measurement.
{"formula": "BaYCuSe3", "space_group": "Cmcm", "property": "orbital make-up of the electronic states", "method": {"name": "r²SCAN+rVV10, with Löwdin's projections of the states", "program": "our DFT code", "known_error": "In our tests on 61 crystals, our DFT code and VASP agreed within 0.05 eV on a centre and 1 point on a share nine times in ten, but another choice of orbitals often changes a share by 10 to 60% of itself, and typically moves a centre by 0.1 eV, or by 0.3 for an early metal's d and 0.7 for a metal's p."}, "notes": ["Our DFT code projects the states on free atoms' orbitals, made orthogonal by Löwdin's method, and our own script averages over energy, so counts and shares are approximate.", "A shell's centre is the mean energy of the middle 80% of its filled states, over all its element's atoms, and its marks are the means around their 10% and 90% points. Its count includes its share of the bonds, so a formally empty shell has one too.", "Energies are from the valence-band top, and states are counted down to −12 eV, or −17 for Ba 5p, Y 4d and Se 4p. A shell may have gaps between its marks, so its centre is a mean and needn't be a level. Weight in a distant band can pull a mark far out, and the centre too.", "The shares of the highest filled and the lowest empty state are means over any states that are degenerate with them. Those within 0.3 eV can differ, since a flatter band nearby can outweigh that state.", "The rest of the states lies in shells that aren't named, such as most elements' outer s, or in no orbital, as between the atoms. Most metals' empty p shells aren't projected on, so their neighbours' counts and shares take in part of that weight.", "The empty d shell of Ba is projected on for the shares, and not for the counts.", "The d shells of Ba and Y are wide enough to take in part of the neighbours' states, so their weight in the filled states can be too high.", "These states are calculated without spin–orbit coupling, which would split Ba 5p and Se 4p.", "The remaining notes are on the crystal's structure and ground state.", "r²SCAN+rVV10 puts Cu's and Ag's filled d levels too high, so such a compound's gap is typically 0.6 to 1.1 eV too narrow, and can close."], "values": {"filled_shells": {"Ba 5p": {"electrons_per_atom": 6.0, "centre_eV": -13.08, "lower_mark_eV": -13.9, "upper_mark_eV": -12.2}, "Y 4d": {"electrons_per_atom": 1.9, "centre_eV": null, "lower_mark_eV": null, "upper_mark_eV": -1.1}, "Cu 3d": {"electrons_per_atom": 9.8, "centre_eV": -1.85, "lower_mark_eV": -3.2, "upper_mark_eV": -0.7}, "Se 4p": {"electrons_per_atom": 5.0, "centre_eV": -2.73, "lower_mark_eV": -4.3, "upper_mark_eV": -0.8}}, "shares_within_0.3_eV_of_the_valence_band_top_percent": {"Se 4p": 58, "Cu 3d": 36, "Ba 5d": 2, "Y 4d": 2, "the rest": 2}, "shares_within_0.3_eV_of_the_conduction_band_bottom_percent": {"Y 4d": 47, "Ba 5d": 36, "Se 4p": 6, "Cu 3d": 5, "the rest": 6}, "shares_of_the_highest_filled_state_percent": {"Se 4p": 64, "Cu 3d": 34, "Ba 5d": 1, "the rest": 1}, "shares_of_the_lowest_empty_state_percent": {"Y 4d": 46, "Ba 5d": 37, "Cu 3d": 6, "Se 4p": 5, "the rest": 6}}, "structure": {"cell": {"a": 4.147, "b": 13.908, "c": 10.593}, "sites": [["Ba", "4c", 0, 0.2538, 0.25], ["Y", "4a", 0, 0, 0], ["Cu", "4c", 0, 0.533, 0.25], ["Se", "4c", 0, 0.9321, 0.25], ["Se", "8f", 0, 0.3649, 0.5617]], "relaxed_in": "r²SCAN+rVV10", "starting_structure": "a calculated one from the Materials Project"}, "ground_state": {"method": "r²SCAN+rVV10", "program": "our DFT code", "energy_above_hull_meV_per_atom": 0, "magnetic_order": "none"}, "notes_on_the_results": {"notes": ["Part of Y 4d lies far down, among the s bands, which pull its lower mark down to −11.6 eV, and can pull its centre too, which comes out at −3.60 eV, so neither is given as a value.", "The highest energy at which Ba 5p holds most of the states is −12.63 eV, with no empty range between that and the next filled states."]}, "run_times": {"this_property": ["Our DFT code, r²SCAN+rVV10 single point with density of states, 2 runs (12 atoms, 147 k-points, 1,176-point k-mesh for the density of states): 39 to 45 s each on 16 vCPUs (AMD EPYC).", "Of these, the runs added for the analysis of the shells used 12 vCPU-minutes.", "Of these, the runs added for the analysis of the band edges used 10 vCPU-minutes."]}}